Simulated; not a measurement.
{"formula": "C11H18N2O2", "space_group": "P-1", "property": "Bader charges", "method": {"name": "r²SCAN+rVV10, with Bader's analysis of the density", "program": "our DFT code", "known_error": "In our tests on over 100 crystals, our DFT code's and VASP's mean charges of an element differed by 0.01 e in the median, and by about 0.3 e at most, in perchlorates, where our DFT code's match a calculation with all the electrons."}, "notes": ["Sites are numbered by element in the order of the structure's list, and are given only where an element's atoms differ by 0.05 e or more.", "A Bader charge is not an oxidation state: in a salt it's usually smaller, and in an alloy it also counts how the atoms share the space.", "Our own script averages the atoms' charges, and gives any maximum of the density on a bond between two like atoms of a non-metal or metalloid to those atoms.", "The remaining notes are on the crystal's structure and ground state.", "In a crystal of molecules, the gap in r²SCAN+rVV10 was typically 35 to 45% narrower than by G₀W₀ in our tests."], "values": {"mean_charges_e": {"C": 0.34, "H": 0.07, "O": -1.25, "N": -1.32}, "charges_of_unlike_sites_e": {"C1": 0.0, "C2": 0.03, "C3": -0.02, "C4": -0.01, "C5": 0.0, "C6": 0.08, "C7": 1.51, "C8": 1.52, "C9": 0.72, "C10": -0.02, "C11": -0.02, "H1": 0.01, "H2": 0.05, "H3": 0.01, "H4": 0.05, "H5": 0.01, "H6": -0.01, "H7": -0.02, "H8": 0.03, "H9": 0.03, "H10": 0.03, "H11": 0.04, "H12": 0.05, "H13": 0.01, "H14": 0.52, "H15": 0.0, "H16": 0.52, "H17": 0.04, "H18": 0.0}, "mean_basin_volumes_Å3": {"C": 7.6, "H": 6.3, "O": 17.3, "N": 13.4}}, "structure": {"cell": {"a": 5.896, "b": 9.643, "c": 9.791, "alpha": 109.31, "beta": 90.18, "gamma": 96.03}, "sites": [["C", "2i", 0.0016, 0.1306, 0.2839], ["C", "2i", 0.0283, 0.7008, 0.1577], ["C", "2i", 0.0427, 0.4751, 0.7005], ["C", "2i", 0.0925, 0.0343, 0.7691], ["C", "2i", 0.1061, 0.8657, 0.2088], ["C", "2i", 0.1327, 0.3498, 0.7395], ["C", "2i", 0.25, 0.9169, 0.3507], ["C", "2i", 0.264, 0.9097, 0.1018], ["C", "2i", 0.2629, 0.1393, 0.294], ["C", "2i", 0.3742, 0.3967, 0.8065], ["C", "2i", 0.3869, 0.2935, 0.3424], ["H", "2i", 0.0319, 0.5704, 0.7983], ["H", "2i", 0.0475, 0.815, 0.7914], ["H", "2i", 0.0555, 0.3289, 0.9496], ["H", "2i", 0.0593, 0.8117, 0.6093], ["H", "2i", 0.1261, 0.5606, 0.3532], ["H", "2i", 0.1387, 0.2566, 0.6388], ["H", "2i", 0.1559, 0.5125, 0.6283], ["H", "2i", 0.1803, 0.6426, 0.142], ["H", "2i", 0.1884, 0.0651, 0.8725], ["H", "2i", 0.2076, 0.0596, 0.6913], ["H", "2i", 0.3286, 0.3581, 0.4476], ["H", "2i", 0.3539, 0.3478, 0.2641], ["H", "2i", 0.3786, 0.4999, 0.8981], ["H", "2i", 0.4513, 0.1067, 0.4699], ["H", "2i", 0.4339, 0.3129, 0.8462], ["H", "2i", 0.4594, 0.1017, 0.0996], ["H", "2i", 0.4294, 0.7106, 0.6488], ["H", "2i", 0.4949, 0.4142, 0.7279], ["O", "2i", 0.3028, 0.8327, 0.4141], ["O", "2i", 0.3183, 0.8211, 0.9865], ["N", "2i", 0.3175, 0.0628, 0.3945], ["N", "2i", 0.3352, 0.0549, 0.1501]], "relaxed_in": "r²SCAN+rVV10", "starting_structure": "a measured one from the Crystallography Open Database"}, "ground_state": {"method": "r²SCAN+rVV10", "program": "our DFT code", "energy_above_hull_meV_per_atom": 93, "magnetic_order": "none"}, "notes_on_the_results": {"notes": ["The remaining notes are on the crystal's structure and ground state.", "Its volume ends 5% smaller than in the measured structure from which it began. The calculation leaves out thermal and zero-point expansion."]}, "run_times": {"this_property": ["Our DFT code, r²SCAN+rVV10 single point with Bader charges (66 atoms, 84 k-points): 18 s on 16 vCPUs (AMD EPYC)."]}}